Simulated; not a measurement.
{"formula": "FeCo2B", "space_group": "Pnma", "property": "electric field gradients and quadrupole couplings", "method": {"name": "r²SCAN", "program": "dft", "known_error": "In our tests on 74 crystals, none a known magnet or with a U, 83 quadrupole couplings lay typically 10% from the measured ones, but small ones can be far off, and in four salts with nearly degenerate d orbitals Fe's Mössbauer splittings were mostly 1.6 to 3 times too large."}, "notes": ["The gradients are for atoms at rest. Vzz is the tensor's principal value of largest size. A coupling is the size of eQVzz/h, for the isotope's tabulated quadrupole moment Q (Stone, IAEA, INDC(NDS)-0833, 2021).", "The gradients are those of the magnetic state, whose order, uneven filling of the orbitals or slight distortion can give a site a gradient or an asymmetry that the structure's symmetry forbids. Where it makes a site's atoms differ, the largest is given. An NQR line leaves out the hyperfine field of that order, which would split it.", "The remaining notes are on the crystal's structure and ground state.", "r²SCAN puts the magnetic metals Cr, Fe and Co too low in energy beside many of their compounds, so one that has been made can seem unstable, most of all where that element is among its competing phases.", "r²SCAN can give a metal moments that are too large, or that the real one lacks, and can choose the wrong order."], "caution": "Some of these results are doubtful; see the notes after them.", "values": {"sites": {"Fe": {"Vzz_1e21_V_per_m2": 1.57, "asymmetry": 0.52}, "Co": {"Vzz_1e21_V_per_m2": 3.06, "asymmetry": 0.56, "isotope": "59Co", "quadrupole_coupling_size_MHz": 31.1, "highest_NQR_line_MHz": 6.44}, "B": {"Vzz_1e21_V_per_m2": 0.37, "asymmetry": 0.34, "Vzz_axis": "at 68° to its shortest bond (to Co)", "isotope": "11B", "quadrupole_coupling_size_MHz": 0.364, "highest_NQR_line_MHz": 0.185}}}, "structure": {"cell": {"a": 5.255, "b": 6.524, "c": 4.44}, "sites": [["Fe", "4c", 0.0196, 0.25, 0.1228], ["Co", "8d", 0.1786, 0.0523, 0.656], ["B", "4c", 0.3886, 0.25, 0.9202]], "relaxed_in": "r²SCAN", "starting_structure": "a calculated one from the Materials Project"}, "ground_state": {"method": "r²SCAN", "program": "dft", "energy_above_hull_meV_per_atom": 74, "magnetic_order": "ferromagnetic"}, "notes_on_the_results": {"notes": ["By Löwdin's projections, B's p orbital along the axis of Vzz holds 0.99 electrons, and the two across it 1.01 each on average. These counts move charge from anions to cations, so they compare only between sites with like neighbours, and to about 0.03 electron. So small an imbalance says little about the gradient.", "At Fe and Co, a coarser mesh of k-points may change the gradient by up to a quarter, or by 0.04 × 10²¹ V/m² where it is small."]}, "run_times": {"this_property": ["r²SCAN single point with electric field gradients, 2 runs (16 atoms, spin-polarised): 43 s (560 k-points) and 47 s (1,232 k-points) on 16 vCPUs (AMD EPYC).", "r²SCAN single point (16 atoms, 560 k-points, spin-polarised): 35 s on 16 vCPUs (AMD EPYC).", "Together these used 33 vCPU-minutes."]}}